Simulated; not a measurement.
{"fragment": "CH4", "formula": "CH4", "covered_by": "AlCl*, 4 in the cell, or 4.4 a nm²", "face": "CoAl(110)", "about": "Part of a network of reactions for the thermal atomic layer deposition of CoAl on itself. The slab was cut from the crystal at rev-vdW-DF2's lattice (a = 2.839 Å), and is 6.2 Å thick, with its lowest 50% of atoms held and Al and Co outermost. It's the face that NiAl and RhAl have lowest in rev-vdW-DF2, and its surface energy is 5% above that of CoAl's own lowest, (210), at the middle of the film's range of chemical potentials. In rev-vdW-DF2's tests of this slab with Cl, CO and an adatom, a finer k-mesh than the energies' moved an energy of adsorption by up to 0.02 eV (0.8%), a wider cell (where the site was the same) by 0.006 eV (0.3%), and more held layers by 0.04 eV (1.9%), where the percentages are of those energies' mean size. The clean slab has no moment in rev-vdW-DF2, but r²SCAN+rVV10 has a magnetic state that is 41 meV an atom lower, which isn't used.", "method": "Plane-wave PAW DFT in our DFT code. rev-vdW-DF2 made the structures and vibrations, from starts that learned potentials proposed, and r²SCAN+rVV10, optB88-vdW and RPBE are single points on those structures. optB88-vdW is close kin to rev-vdW-DF2, so their agreement shows little. RPBE has no dispersion, so it binds large fragments too weakly, to the slab and to each other. A star marks what is adsorbed. Energies are electronic, with no zero-point energy unless they say so. PET-MAD ran with D3 dispersion. The slab is Al32Co32, with its lowest 32 atoms held, in a cell of 0.91 nm² by 25 Å, with a dipole correction. Its k-mesh is 2×2 shifted for structures and 3×3 shifted for energies, which are extrapolated from a Gaussian smearing of 0.2 eV. Each energy had a search for lower electronic states. rev-vdW-DF2's also tested for a magnet, and the other methods have spin only where it found one. In a bond or a structure the slab's atoms are marked (s) and the layer's (l), and z is from the slab's highest atom under the layer alone. Atoms count as bonded within 1.22 times the sum of their covalent radii plus 0.1 Å, and hollows of different stacking aren't told apart. Wavenumbers are with the slab held still, so by the reduced mass the stretch of a bond to one of its atoms is too low, by up to about half where that atom is much the lighter. The layer is held still too, so the stretch of a heavy atom's bond to one of its light atoms can be several times too low. The layer's copies are spectators, and whatever the equation names is added to them. Every structure has that same count, which stay whole on the slab but are arranged anew, and its energy is taken against the layer alone, as its own search arranged it, which needn't be the lowest way. What is added can squeeze the spectators into the rest of a small cell, which can cost more than on a wide face at this coverage. Only a metal atom that is added, bare or in a complex, may bond to spectators, and not if one of its ligands is their like. Any other bond to one counts as another species, and so as another step. Whether such a layer would form, or last at a process's temperature, isn't tested here.", "the_layer_alone_in_rev-vdW-DF2": {"copies_by_their_bonds": {"Al to 2 Al and 2 Co": 4}}, "known_errors": ["Against 9 binding energies of H, O and small molecules on Ru, Rh and Ir, derived from measurements, the mean absolute error was 0.33 eV (29% of the mean size) in rev-vdW-DF2, 0.49 (43%) in r²SCAN+rVV10, 0.33 (29%) in optB88-vdW and 0.29 (25%) in RPBE. In rev-vdW-DF2, all of them were too strong. RPBE's error is mostly that of NH₃ and two alkanes, which it binds too weakly or not at all. In rev-vdW-DF2, 7 differences between them of over 0.2 eV (0.61 on average) were 25% off, and 100% had the right sign. So rev-vdW-DF2 missed our pass mark (0.2 eV and 25%, with differences under 50% off and 85% right in sign). Trends between faces are barely tested. No measured case had a halogen, a precursor or a large ligand, or was on Mo or a compound.", "That check is of clean faces. Among spectators only two values were checked, water's binding among O on Ru and CO's barrier to burning among O on Rh (with 0.44 of a layer, against the measured 0.5), and the mean absolute error was 0.18 eV (20% of the mean size) in rev-vdW-DF2, 0.33 (37%) in r²SCAN+rVV10, 0.18 (21%) in optB88-vdW and 0.27 (30%) in RPBE. These are too few for a pass.", "A lower arrangement may exist. A fragment that is no step's reactant has seldom had such a start.", "Of 161 random states and tops on covered faces, a search twice as long from another seed found one lower by over 0.1 eV for 29 (18%), by 1.12 eV at most, and only a higher one for 25. It found one for 1 of the 2 that had none.", "In 14 random cases with no spin in the narrower cells, VASP's r²SCAN+rVV10 gave the saddles' heights over their two ends within 0.008 eV of this program's on average (1.0% of their mean size), and 0.04 eV at worst."], "search": "The learned potential PET-MAD relaxed 72 starts, and then 32 changes to the lowest. Another learned potential relaxed the lowest again. DFT relaxed 5 of the proposed structures.", "reaction": "CH4(g) → CH4*", "its_energy_eV": {"covered": {"rev-vdW-DF2": -0.22, "r²SCAN+rVV10": -0.24, "optB88-vdW": -0.28, "RPBE": 0.15, "range": "0.43 eV, 193% of their mean size (0.06 eV without RPBE)", "signs": "differ, but only by RPBE's"}, "clean": {"rev-vdW-DF2": -0.12, "r²SCAN+rVV10": -0.13, "optB88-vdW": -0.15, "RPBE": 0.05}}, "rise_from_the_clean_face_eV": {"rev-vdW-DF2": -0.1, "r²SCAN+rVV10": -0.11, "optB88-vdW": -0.13, "RPBE": 0.09, "range": "0.22 eV, 205% of their mean size (0.03 eV without RPBE)", "signs": "differ, but only by RPBE's"}, "in_rev-vdW-DF2": {"bonded": "it lies clear of the slab", "bonded_on_the_clean_face": "no bond to the slab", "bonds_to_the_slab_Å": "none, and the nearest contact is 2.74 Å", "own_bonds_Å": {"C1–H2": 1.1, "C1–H3": 1.1, "C1–H4": 1.1, "C1–H5": 1.1}, "bader_charge_e": -0.03, "bader_charges_e": {"C1": -0.02, "H2": 0.01, "H3": -0.04, "H4": 0.01, "H5": 0.01}, "work_function_eV": {"the_layer_alone": 5.86, "with_it": 5.78}, "wavenumbers_cm-1": "35 62 65 72 90 124 1273 1275 1290 1492 1493 2905 3000 3055 3066", "to_the_nearest_spectators_Å": ["H4–Cl(l) 3.05", "H5–Cl(l) 3.06", "H5–Cl(l) 3.28"], "structure_Å": "C1 0.00 0.00 3.59; H2 0.81 -0.60 4.02; H3 0.07 -0.03 2.49; H4 0.10 1.04 3.93; H5 -0.97 -0.41 3.90; Cl(l) 2.46 2.95 3.80; Cl(l) -1.96 -3.31 3.80; Cl(l) -4.09 0.58 3.80"}, "doubts": ["Some of these results are doubtful; see the notes after them."], "notes_on_the_results": {"doubts": ["CH4* had the program's warning on its electronic state: unconfirmed nonmagnetic state."]}, "run_times": ["a search for a fragment's layers with the learned potential PET-MAD (84 atoms): 1,362 s on 16 vCPUs (AMD EPYC).", "anneals by molecular dynamics, and relaxations with a learned potential, and not DFT (72 atoms): 92 s on one shared H100.", "relaxations with a learned potential, and not DFT, 2 runs (72 to 77 atoms): 1 s each on one shared H100.", "rev-vdW-DF2 relaxation of a slab in our DFT code, 9 runs (72 to 77 atoms): 36 to 413 s each on 16 vCPUs (AMD EPYC, Intel Xeon).", "rev-vdW-DF2 single point on a slab in our DFT code, with a search for lower electronic states, 4 runs (72 to 77 atoms): 31 to 900 s each on 16 vCPUs (AMD EPYC, Intel Xeon).", "a search for a fragment's poses with the learned potential PET-MAD (69 atoms): 171 s on 16 vCPUs (Intel Xeon).", "a search for a fragment's poses among spectators with the learned potential PET-MAD (77 atoms): 175 s on 16 vCPUs (AMD EPYC).", "r²SCAN+rVV10 single point on a slab in our DFT code, with a search for lower electronic states, 2 runs (72 to 77 atoms): 191 to 336 s each on 16 vCPUs (Intel Xeon).", "optB88-vdW single point on a slab in our DFT code, with a search for lower electronic states, 2 runs (72 to 77 atoms): 35 to 46 s each on 16 vCPUs (AMD EPYC).", "RPBE single point on a slab in our DFT code, with a search for lower electronic states, 2 runs (72 to 77 atoms): 27 to 55 s each on 16 vCPUs (AMD EPYC, Intel Xeon).", "rev-vdW-DF2 force constants of an adsorbate by finite differences in our DFT code (77 atoms): 280 s on 16 vCPUs (AMD EPYC)."]}